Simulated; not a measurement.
{"material": "amorphous In₆₈Ga₂₁Zn₁₁ oxide", "family": "amorphous oxide semiconductors", "design": {"base": "In", "second": "Ga", "second_percent": 21, "third": "Zn", "third_percent": 11, "fourth": null, "fourth_percent": 0}, "nominal_atomic_percent": {"Ga": 8.59, "In": 27.81, "O": 59.1, "Zn": 4.5}, "method": "One cell of this glass, which learned potentials quenched from the melt and DFT then relaxed. One cell's values scatter about the glass's. Springs kept the hot anions from pairing. So fast a quench leaves more disorder than a real glass has, and the composition may really crystallise or unmix. VASP then calculated the cells in r²SCAN+rVV10 at one k-point, without spin. A cell counts as relaxed if no force is over 0.15 eV/Å. A learned potential proposes how the ions follow a strain or a field, and directions in which it slides are pinned. That can leave one cell's modulus a fifth too high. The moduli are Voigt's averages, an upper bound. Neighbours are counted within 1.32 times the cation's usual distance to its three nearest anions, and their means are over the cations. The mean bond length averages each kind of bond's median. The formation energy is from the elements' crystals and molecules, whose runs had their own cutoff and k-meshes, with no correction. The electrons' responses are plain r²SCAN's. The spectrum is of independent electrons on a finer mesh, with the empty bands raised by HSE06's shift. Tauc's line is fitted where α is 30,000 to 200,000 per cm, and no gap is given where it ends well below the cells' lowest transitions. The index is at 633 nm, from ε∞ in a finite field, with that spectrum's dispersion.", "check_against_measurements": {"summary": "Against measurements on dense films and bulk glasses of oxides and oxynitrides, this method's mean error, and its root-mean-square error in a change, were: density 1% low and 5% (45 cases); Young's modulus 18% low and 21% (29 cases); index 1% high and 3% (34 cases); dielectric constant κ 3% low and 37% (76 cases); Tauc gap 13% low and 23% (31 cases, and 1 with no value). Over amorphous materials of all sorts, they were 1% high and 2% for 50 bond lengths, and 1% high and 13% for 53 coordination numbers. No formation energy or thermal conductivity was compared.", "properties": {"density": {"bar": "met", "least_change_taken_as_resolved": "12%"}, "Young's modulus": {"bar": "missed, with an error in a change of 21% (23% among films), against a bar of 11% and 64% for predicting no change", "least_change_taken_as_resolved": "26%"}, "refractive index": {"bar": "missed, with an error in a change of 4.1% among films, against a bar of 3.5% and 19% for predicting no change", "least_change_taken_as_resolved": "7%"}, "dielectric constant κ": {"bar": "missed, with an error in a change of 37% (45% among films), against a bar of 15% and 90% for predicting no change", "least_change_taken_as_resolved": "57%"}, "mean bond length": {"bar": "missed, with an error in a change of 2.7% among films, against a bar of 2% and 22% for predicting no change", "least_change_taken_as_resolved": "4%"}, "mean coordination number": {"bar": "missed, with an error in a change of 13% (15% among films), against a bar of 10% and 69% for predicting no change", "least_change_taken_as_resolved": "17%"}}}, "atoms_in_the_cell": {"Ga": 9, "In": 29, "O": 61, "Zn": 4}, "density_g_per_cm3": 6.583, "youngs_modulus_gpa": 103.971, "mean_coordination": 5.286, "mean_bond_length_angstrom": 2.095, "formation_energy_ev_per_atom": -1.809, "bulk_modulus_gpa": 114.445, "shear_modulus_gpa": 38.548, "failures": [], "structure_from_the_learned_potential": {"cubic_cell_side_angstrom": 10.962, "positions_angstrom": {"Ga": [[2.188, 7.926, 5.93], [0.59, 6.486, 3.153], [1.429, 3.081, 5.712], [2.736, 8.896, 8.843], [0.768, 0.644, 8.981], [8.925, 2.649, 5.59], [2.898, 8.912, 3.369], [5.909, 2.24, 4.345], [6.02, 2.011, 0.947]], "In": [[10.175, 5.902, 6.406], [1.448, 7.823, 0.464], [3.056, 0.227, 0.514], [5.192, 7.724, 6.502], [5.721, 7.281, 3.379], [3.563, 10.923, 5.946], [5.479, 10.42, 3.252], [10.706, 8.303, 8.512], [1.574, 3.397, 0.016], [5.372, 4.987, 9.89], [3.778, 4.818, 5.062], [10.219, 3.495, 2.83], [3.442, 5.725, 1.6], [0.411, 0.334, 5.412], [7.54, 7.666, 8.911], [8.439, 0.455, 3.07], [8.091, 10.388, 6.785], [8.829, 7.853, 1.164], [5.403, 10.502, 9.132], [6.533, 4.793, 6.774], [8.316, 10.605, 10.313], [10.961, 0.066, 1.443], [7.576, 2.329, 8.724], [2.169, 5.446, 8.072], [9.631, 8.885, 4.382], [8.274, 5.669, 4.151], [9.91, 5.442, 10.12], [3.745, 2.526, 8.459], [2.892, 2.324, 2.961]], "O": [[0.738, 4.529, 9.371], [6.059, 6.266, 8.225], [6.216, 3.808, 0.44], [9.163, 3.577, 9.23], [2.14, 7.266, 9.436], [10.539, 3.949, 0.751], [1.381, 9.895, 0.46], [4.822, 1.125, 10.731], [6.665, 9.071, 10.289], [5.285, 0.583, 4.998], [8.061, 6.312, 10.803], [1.581, 1.554, 1.519], [7.156, 0.327, 8.512], [9.678, 1.687, 1.924], [4.522, 5.639, 3.321], [2.221, 1.432, 5.037], [8.728, 1.614, 7.046], [3.092, 3.729, 1.295], [4.501, 8.671, 4.521], [4.939, 6.431, 0.315], [8.215, 4.126, 2.783], [5.456, 3.62, 5.446], [2.027, 9.693, 5.1], [10.315, 0.776, 10.184], [9.365, 6.547, 8.271], [0.64, 1.571, 7.355], [8.941, 9.321, 8.718], [7.797, 9.979, 4.536], [3.867, 9.514, 10.152], [8.468, 4.42, 6.013], [4.959, 2.386, 2.779], [2.124, 3.927, 4.146], [10.609, 2.441, 4.8], [3.431, 4.351, 9.451], [9.014, 7.198, 5.36], [9.04, 9.929, 1.207], [1.326, 6.0, 1.537], [3.187, 7.991, 1.748], [1.898, 7.359, 4.143], [0.464, 4.352, 6.745], [7.566, 6.728, 2.5], [3.411, 6.404, 6.424], [4.108, 0.613, 7.829], [5.884, 3.46, 8.341], [6.499, 8.996, 7.41], [3.421, 10.636, 2.64], [0.843, 7.218, 7.003], [10.362, 7.842, 2.668], [6.317, 6.374, 5.302], [10.505, 5.255, 4.011], [7.649, 1.638, 10.75], [7.724, 1.965, 4.403], [3.475, 8.902, 7.147], [2.922, 3.652, 6.831], [10.507, 10.655, 3.549], [10.111, 9.848, 6.245], [1.184, 9.86, 8.536], [5.982, 8.831, 2.082], [10.487, 7.536, 10.61], [6.678, 0.639, 2.036], [2.146, 1.65, 9.779]], "Zn": [[10.694, 3.156, 8.132], [9.424, 2.445, 0.068], [5.089, 8.353, 0.446], [7.306, 5.072, 1.335]]}}, "structure_relaxed_by_dft": {"cubic_cell_side_angstrom": 10.943, "positions_angstrom": {"Ga": [[2.189, 7.906, 5.917], [0.596, 6.452, 3.136], [1.43, 3.067, 5.712], [2.732, 8.865, 8.832], [0.766, 0.646, 8.966], [8.927, 2.642, 5.59], [2.881, 8.902, 3.36], [5.912, 2.239, 4.337], [6.002, 2.015, 0.954]], "In": [[10.164, 5.891, 6.39], [1.434, 7.803, 0.463], [3.049, 0.233, 0.512], [5.187, 7.712, 6.484], [5.708, 7.26, 3.355], [3.562, 10.897, 5.938], [5.487, 10.388, 3.262], [10.663, 8.311, 8.462], [1.564, 3.399, 0.033], [5.373, 4.989, 9.866], [3.769, 4.805, 5.055], [10.205, 3.484, 2.827], [3.444, 5.696, 1.582], [0.41, 0.324, 5.404], [7.522, 7.659, 8.9], [8.428, 0.443, 3.058], [8.07, 10.376, 6.769], [8.8, 7.844, 1.151], [5.385, 10.476, 9.104], [6.528, 4.794, 6.765], [8.286, 10.601, 10.303], [10.937, 0.074, 1.435], [7.561, 2.332, 8.707], [2.166, 5.429, 8.063], [9.617, 8.858, 4.365], [8.252, 5.656, 4.146], [9.891, 5.445, 10.091], [3.744, 2.523, 8.467], [2.89, 2.3, 2.972]], "O": [[0.737, 4.517, 9.36], [6.035, 6.273, 8.204], [6.199, 3.807, 0.436], [9.131, 3.598, 9.203], [2.157, 7.229, 9.433], [10.506, 3.962, 0.755], [1.38, 9.872, 0.473], [4.808, 1.135, 10.695], [6.65, 9.064, 10.275], [5.283, 0.583, 5.002], [8.029, 6.303, 10.764], [1.568, 1.554, 1.525], [7.115, 0.346, 8.474], [9.655, 1.687, 1.922], [4.505, 5.628, 3.315], [2.231, 1.421, 5.019], [8.751, 1.606, 7.054], [3.096, 3.701, 1.304], [4.491, 8.661, 4.512], [4.952, 6.42, 0.326], [8.194, 4.106, 2.786], [5.458, 3.623, 5.436], [2.012, 9.672, 5.09], [10.29, 0.787, 10.168], [9.337, 6.546, 8.242], [0.654, 1.565, 7.328], [8.913, 9.329, 8.709], [7.772, 9.944, 4.526], [3.856, 9.498, 10.146], [8.46, 4.416, 6.011], [4.961, 2.384, 2.765], [2.113, 3.924, 4.133], [10.606, 2.428, 4.787], [3.429, 4.354, 9.452], [8.997, 7.187, 5.351], [9.02, 9.917, 1.212], [1.325, 5.964, 1.511], [3.182, 7.968, 1.74], [1.896, 7.333, 4.129], [0.463, 4.341, 6.741], [7.568, 6.722, 2.494], [3.411, 6.394, 6.415], [4.083, 0.612, 7.821], [5.872, 3.464, 8.328], [6.487, 8.985, 7.392], [3.426, 10.626, 2.635], [0.846, 7.204, 6.998], [10.351, 7.816, 2.643], [6.313, 6.365, 5.281], [10.485, 5.235, 4.016], [7.631, 1.645, 10.73], [7.727, 1.944, 4.405], [3.479, 8.89, 7.138], [2.931, 3.642, 6.827], [10.496, 10.625, 3.545], [10.091, 9.813, 6.243], [1.183, 9.84, 8.52], [5.981, 8.812, 2.069], [10.458, 7.534, 10.578], [6.669, 0.626, 2.027], [2.14, 1.65, 9.772]], "Zn": [[10.669, 3.142, 8.124], [9.394, 2.464, 0.075], [5.056, 8.347, 0.445], [7.297, 5.063, 1.332]]}}, "run_times": ["melt and quench on the learned potential PET-MAD-S 1.6 (with VASP's single points, to correct its pressure), 6 runs (98 to 103 atoms): 2,144 to 5,633 s each on 16 vCPUs (AMD EPYC, Intel Xeon).", "r²SCAN+rVV10 relaxation in VASP, 6 runs (98 to 103 atoms): 1,057 to 5,980 s each on 16 vCPUs (AMD EPYC, Intel Xeon).", "r²SCAN response to a field in VASP, 4 runs (98 to 100 atoms): 1,446 to 5,456 s each on 16 vCPUs (AMD EPYC, Intel Xeon).", "r²SCAN+rVV10 force constants in VASP, 4 runs (98 to 100 atoms): 1,919 to 2,514 s each on 16 vCPUs (AMD EPYC, Intel Xeon).", "r²SCAN+rVV10 elastic constants in VASP, 6 runs (98 to 103 atoms): 2,454 to 3,602 s each on 16 vCPUs (AMD EPYC, Intel Xeon).", "HSE06 levels in VASP, 4 runs (98 to 100 atoms): 236 to 434 s each on 16 vCPUs (AMD EPYC, Intel Xeon).", "r²SCAN optical spectrum in VASP, 4 runs (98 to 100 atoms): 1,414 to 2,553 s each on 16 vCPUs (AMD EPYC, Intel Xeon)."]}